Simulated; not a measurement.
{"formula": "YSc2As", "space_group": "Cmcm", "property": "magnetic ground state among collinear orders", "method": {"name": "r²SCAN", "program": "dft", "known_error": "On metals with no moment on V to Ni or in an f shell in our tests, it told rightly whether a magnet has a net moment or is an antiferromagnet in 4 of 7, gave moments to 7 of 18 that have no magnetic order, and made weak magnets' moments several times too large. Its competing phases and elements may have used any of our builds. Put on one zero, their energies agreed within 0.13 meV per atom in nine of ten, but about one magnetic run in fifty ended in another state."}, "notes": ["The moments are spins alone, and a site's is that within a sphere whose radius is about 0.4 of its atom's shortest bond.", "r²SCAN can give a metal moments that are too large, or that the real one lacks, and can choose the wrong order."], "caution": "Some of these results are doubtful; see the notes after them.", "structure": {"cell": {"a": 3.903, "b": 11.247, "c": 8.53}, "sites": [["Y", "4c", 0, 0.0592, 0.25], ["Sc", "8f", 0, 0.3577, 0.0533], ["As", "4c", 0, 0.7608, 0.25]], "relaxed_in": "r²SCAN", "starting_structure": "a calculated one from the Alexandria database"}, "values": {"magnetic_order": "antiferromagnetic", "kind_of_order_is_decided_in_this_method": true, "net_moment_μB_per_formula_unit": 0.0, "site_moments_μB": {"Y": [0.18, -0.18], "Sc": [0.41, -0.41]}, "list_of_orders": [{"order": "the ground state's order (spins opposed in all of the Sc–Sc pairs at 3.31 Å and none at 3.39 Å)", "energy_meV_per_magnetic_atom": -17.9}, {"order": "parallel spins (0.1 μB on Y)", "energy_meV_per_magnetic_atom": 0}, {"order": "spins opposed in none of the Sc–Sc pairs at 3.31 Å and all at 3.39 Å (no moment on Y and 0.3 μB on Sc)", "energy_meV_per_magnetic_atom": 0.1}, {"order": "spins opposed in all of the Sc–Sc pairs at 3.31 Å and all at 3.39 Å (no moment on Y and 0.2 μB on Sc)", "energy_meV_per_magnetic_atom": 7.7}]}, "ground_state": {"method": "r²SCAN", "program": "dft", "energy_above_hull_meV_per_atom": 53}, "notes_on_the_results": {"notes": ["By their coarse meshes of k-points, the list's energies can be several meV off.", "Spins are parallel out to 3.24 Å, and opposed in all of the Sc–Sc pairs at 3.33 Å and in none at 3.36 Å. The spins form (010) layers 2.4 to 3.2 Å apart, two up and two down.", "This is the lowest state found from 14 collinear starts. The list's distances and energies, per Sc, are from rougher runs with fewer k-points, on the structure relaxed from parallel spins. With the two compared states relaxed and with the full k-points, this state lies 18.0 meV per Sc below parallel spins. The list leaves out the state without moments, which lies at +16.2."]}}